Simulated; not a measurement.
{"title": "The residual resistivity of WSi2 (C11b) with Si on sites of W, 3.2 for each 100 of all its sites, which is 10% of its W sites", "composition, at.%": {"W": 30.2, "Si": 69.8}, "the perfect crystal": "WSi2 (C11b), I4/mmm (139)", "series": ["The residual resistivity of WSi2 (C11b) with Si on sites of W", "The residual resistivity of WSi2 (C11b) with defects, about 3 for each 100 of all the crystal's sites", "The residual resistivity of silicides with Si on sites of the other element, about 3 for each 100 of all the crystal's sites"], "method": "The Kubo–Greenwood formula, summed by our own script on the levels and velocities of plane-wave PAW DFT in VASP 6.6.1, in r²SCAN, PBEsol and LDA, all on structures that PBEsol relaxed at 400 eV on 2×2×2 k-points. Each method has one self-consistent run on each cell, on 8 other inequivalent k-points, at 400 eV, with a Gaussian smearing of 0.1 eV and the PBE PAW datasets Si and W. The runs have no spin, and no moments were tried. A periodic cell conducts perfectly by itself, so each one's conductivity, as a mean over directions, was summed with an added scattering rate η of 0.1 to 0.5 eV (a Lorentzian's half width), and fitted to 1/(ρ + aη) + cη. The result is the cells' mean ρ, and the extrapolation is our own. The atoms are at rest, so it leaves out phonons, as well as grain boundaries, surfaces, spin–orbit coupling and localisation beyond the cell.", "structures found by": "Three supercells of different shapes each had 63 W and 126 Si sites. In each, 6 random W atoms were replaced by Si. Each cell was shaken and relaxed on the learned potential PET-MAD, and PBEsol then relaxed its atoms and its cell. The disorder is frozen in, and wasn't annealed. We didn't calculate whether the crystal would hold so much, or would hold it in this form, so a real film may instead have other defects, clusters or a second phase.", "our tests": "We compared about 680 of our results with about 3 defects for each 100 sites, in PBEsol, with the dilute limit by another method and program, which they needn't match exactly. In hosts with ample carriers, about 530 defects with no spin gave a median of 0.99 times that limit, with four fifths between 0.78 and 1.22 times, and all between 0.3 and 2.5. Another 70 weak scatterers, whose limit is under 5 µΩ·cm, gave 0.8 to 2.3 times, and 34 that were run with spin 0.2 to 1.9. In semimetals and other hosts with few carriers, 46 gave 0.1 to 3.3 times. That leaves out the cases that we call unresolved and ten whose guests lay in another place, and no larger amount was compared. The functionals share these errors, so their spread is no bound on them.", "lab check": "This method narrowly passed its lab check on crystals. r²SCAN (or PBEsol, for three with moments) was off by a factor of 1.32 on average, where our limit for passing is 1.35, against the measured residual resistivities of 21 crystals with 2 to 26% of vacancies or solutes. It gave 0.6 to 1.3 times the measured value, but 3.5 times for one nitride whose perfect crystal is unstable. It put in the right order all ten pairs that differ only in amount, and whose measured values differ by over 20%. None had interstitials or exchanged atoms, and none was of NiAl, TiN, Ru, Mo, Rh or Ir.", "doubts": ["Some of these results are doubtful; see the notes after them."], "results": {"r²SCAN": {"the residual resistivity, in µΩ·cm": 273, "the same from each cell alone, µΩ·cm": [323, 252, 245], "the same from η of 0.2 to 0.6 eV, µΩ·cm": 286, "the same for the perfect crystal, which should give zero, µΩ·cm": 1.3, "states at the Fermi level, per eV and atom": 0.2, "the perfect crystal's states there": 0.069}, "PBEsol": {"the residual resistivity, in µΩ·cm": 269, "the same from each cell alone, µΩ·cm": [319, 243, 246], "the same from η of 0.2 to 0.6 eV, µΩ·cm": 279, "the same for the perfect crystal, which should give zero, µΩ·cm": 1.2, "states at the Fermi level, per eV and atom": 0.22, "the perfect crystal's states there": 0.073}, "LDA": {"the residual resistivity, in µΩ·cm": 268, "the same from each cell alone, µΩ·cm": [317, 241, 247], "the same from η of 0.2 to 0.6 eV, µΩ·cm": 278, "the same for the perfect crystal, which should give zero, µΩ·cm": 1.2, "states at the Fermi level, per eV and atom": 0.22, "the perfect crystal's states there": 0.074}}, "the methods' range, as % of their mean": 2, "the resistivity over the number of defects for each 100 of all the sites, µΩ·cm": {"r²SCAN": 86, "PBEsol": 85, "LDA": 84}, "each element's rough share of the states at the Fermi level within the atoms' spheres, in r²SCAN, %": {"W": 66, "Si": 34}, "the relaxed cells, in PBEsol": {"density, g/cm³": 9.25, "the perfect crystal's density, g/cm³": 9.95, "swelling over the perfect crystal with as many sites, % by volume (unsure by 0.5 points or more)": 0.9, "the largest principal strain of any cell against the perfect crystal, at equal volumes, % (unsure by up to 2 points)": 0.6, "rms move of the atoms from their sites, Å": 0.09, "shortest and typical distance from an atom of the first element to the nearest of the second, Å": {"W–W": [3.08, 3.19], "W–Si": [2.53, 2.59], "Si–Si": [2.35, 2.58]}}, "the first cell": {"vectors, Å": [[-11.276, 4.826, 3.908], [6.433, 9.639, 7.802], [1.612, 8.038, -11.714]], "atoms, Å": [["Si", 1.53, 7.95, -9.17], ["Si", 1.55, 7.97, -6.52], ["Si", -3.1, 3.49, -0.01], ["Si", -3.23, 3.22, 2.57], ["Si", -1.62, 11.26, -6.54], ["Si", -1.52, 4.88, -1.33], ["Si", -1.56, 4.91, 1.31], ["Si", 0.0, 6.41, -5.22], ["Si", 0.02, 6.44, -2.61], ["Si", -0.06, 3.3, 2.56], ["Si", 1.54, 11.32, -6.51], ["Si", 1.62, 4.84, -1.29], ["Si", 1.63, 4.85, 1.32], ["Si", -6.43, 12.87, -5.17], ["Si", -6.44, 12.88, -2.62], ["Si", -6.45, 6.44, 2.62], ["Si", -6.43, 6.43, 5.2], ["Si", -4.63, 7.81, -3.97], ["Si", -4.85, 8.05, -1.31], ["Si", -4.85, 8.05, 1.28], ["Si", -3.2, 9.69, -5.2], ["Si", -3.22, 9.68, -2.63], ["Si", -3.21, 12.86, -5.22], ["Si", -3.21, 12.85, -2.6], ["Si", -3.24, 6.45, 2.6], ["Si", -3.24, 6.44, 5.18], ["Si", -1.61, 8.05, -1.3], ["Si", -1.61, 8.05, 1.29], ["Si", -0.02, 9.64, -5.22], ["Si", -0.02, 9.64, -2.62], ["Si", -0.02, 12.87, -5.2], ["Si", -0.02, 12.85, -2.61], ["Si", -0.01, 6.44, 2.61], ["Si", 1.58, 14.46, -6.5], ["Si", 1.61, 8.05, -1.29], ["Si", 1.61, 8.04, 1.32], ["Si", 2.93, 9.68, -7.85], ["Si", 3.21, 9.65, -5.2], ["Si", 3.2, 9.64, -2.61], ["Si", 3.17, 12.83, -5.22], ["Si", 3.13, 12.8, -2.59], ["Si", 3.25, 6.43, 2.67], ["Si", 3.3, 6.49, 5.18], ["Si", -8.04, 11.26, -1.29], ["Si", -8.05, 11.27, 1.3], ["Si", -6.43, 16.08, -5.16], ["Si", -6.43, 16.08, -2.61], ["Si", -6.45, 9.65, 2.62], ["Si", -6.45, 9.63, 5.22], ["Si", -4.85, 11.28, -1.29], ["Si", -4.84, 11.26, 1.3], ["Si", -4.82, 8.05, 6.51], ["Si", -3.2, 16.08, -2.6], ["Si", -3.23, 9.65, 2.61], ["Si", -3.24, 9.65, 5.2], ["Si", -1.62, 11.24, -1.3], ["Si", -1.62, 11.24, 1.29], ["Si", -0.02, 16.07, -5.2], ["Si", -0.01, 16.07, -2.6], ["Si", -0.02, 9.64, 2.6], ["Si", -0.01, 9.64, 5.22], ["Si", 1.58, 11.23, -1.29], ["Si", 1.57, 11.27, 1.29], ["Si", 3.19, 16.07, -5.18], ["Si", 3.18, 16.1, -2.63], ["Si", 3.08, 9.73, 2.61], ["Si", 3.08, 9.73, 5.19], ["Si", 4.83, 11.23, -1.28], ["Si", 4.83, 11.26, 1.31], ["Si", 4.69, 8.5, 3.86], ["Si", 6.4, 16.01, -5.22], ["Si", 6.42, 16.05, -2.7], ["Si", -6.45, 12.87, 2.63], ["Si", -6.45, 12.84, 5.21], ["Si", -4.82, 14.47, -1.28], ["Si", -4.83, 14.46, 1.31], ["Si", -4.78, 17.64, -1.3], ["Si", -4.77, 17.64, 1.3], ["Si", -4.83, 11.25, 6.55], ["Si", -4.83, 11.28, 9.06], ["Si", -3.23, 12.85, 2.62], ["Si", -3.2, 12.82, 5.19], ["Si", -1.61, 14.46, -1.29], ["Si", -1.62, 14.46, 1.29], ["Si", -1.62, 17.67, -1.29], ["Si", -1.62, 17.67, 1.31], ["Si", -1.61, 11.21, 6.51], ["Si", 0.0, 19.25, -2.58], ["Si", -0.04, 12.88, 2.6], ["Si", -0.05, 12.87, 5.21], ["Si", 1.59, 14.46, -1.29], ["Si", 1.6, 14.44, 1.3], ["Si", 1.62, 17.66, -1.29], ["Si", 1.63, 17.65, 1.28], ["Si", 1.56, 11.28, 6.56], ["Si", 1.58, 11.24, 9.08], ["Si", 3.22, 12.83, 2.65], ["Si", 3.27, 12.79, 5.19], ["Si", 4.74, 14.21, -3.88], ["Si", 4.82, 14.44, -1.32], ["Si", 4.83, 14.44, 1.27], ["Si", 4.81, 17.66, -1.34], ["Si", -1.61, 8.02, -6.54], ["Si", 5.18, 11.11, 3.91], ["Si", 4.8, 11.28, 6.48], ["Si", -1.62, 1.58, 1.23], ["Si", 6.49, 12.9, 2.59], ["Si", 0.05, 3.23, -2.61], ["Si", -4.69, 14.39, 6.53], ["Si", -4.72, 14.36, 9.14], ["Si", -3.23, 16.06, 2.62], ["Si", -3.22, 16.07, 5.21], ["Si", -1.57, 20.86, -1.29], ["Si", -8.03, 11.25, -6.5], ["Si", -1.61, 14.48, 6.51], ["Si", -8.04, 4.84, 1.32], ["Si", -0.07, 16.04, 2.62], ["Si", -0.07, 16.07, 5.19], ["Si", -4.84, 11.24, -9.09], ["Si", -4.83, 11.27, -6.51], ["Si", -4.88, 4.81, -1.3], ["Si", -4.9, 4.84, 1.27], ["Si", -3.15, 6.33, -5.26], ["Si", -3.16, 6.34, -2.58], ["Si", -3.23, 19.3, 2.58], ["Si", -9.66, 9.67, -2.61], ["Si", -9.66, 6.44, 2.61], ["Si", -9.7, 6.43, 5.2], ["Si", -8.06, 8.07, -1.29], ["Si", -8.05, 8.06, 1.31], ["Si", -6.43, 9.66, -5.15], ["Si", -6.44, 9.67, -2.62], ["W", -4.8, 14.44, 11.68], ["W", -1.58, 4.83, -3.91], ["W", -0.01, 6.41, -7.84], ["W", 0.0, 3.24, -0.01], ["W", -9.66, 9.67, 0.01], ["W", -6.44, 12.87, -7.78], ["W", -6.47, 6.46, -0.01], ["W", -3.2, 9.65, -7.8], ["W", -4.83, 4.83, 3.88], ["W", -3.23, 6.43, -0.02], ["W", -1.64, 8.01, -3.92], ["W", 0.04, 9.63, -7.84], ["W", -1.63, 4.84, 3.89], ["W", 0.01, 6.45, 0.0], ["W", 1.58, 8.03, -3.92], ["W", 3.2, 12.84, -7.79], ["W", 3.22, 6.43, 0.02], ["W", -8.07, 11.29, -3.9], ["W", -8.08, 8.04, 3.93], ["W", -6.45, 9.67, 0.0], ["W", -4.82, 11.26, -3.9], ["W", -4.84, 8.04, 3.89], ["W", -3.23, 9.63, -0.02], ["W", -1.6, 11.26, -3.91], ["W", -1.62, 8.04, 3.9], ["W", -0.02, 9.64, -0.01], ["W", 1.58, 11.24, -3.92], ["W", 1.55, 7.99, 3.92], ["W", 3.19, 9.65, 0.02], ["W", 4.83, 11.26, -3.9], ["W", -6.46, 12.89, 0.0], ["W", -4.81, 14.46, -3.9], ["W", -4.8, 17.66, -3.89], ["W", -4.83, 11.25, 3.91], ["W", -3.22, 12.85, 0.01], ["W", -1.62, 14.46, -3.91], ["W", -1.6, 17.66, -3.9], ["W", -1.61, 11.24, 3.89], ["W", -0.02, 12.86, 0.0], ["W", 1.58, 14.46, -3.89], ["W", 1.57, 17.67, -3.89], ["W", 1.53, 11.3, 3.92], ["W", 3.2, 12.84, 0.0], ["W", 3.18, 9.64, 7.77], ["W", -4.8, 17.68, 3.9], ["W", -4.84, 14.45, 3.95], ["W", -3.21, 16.05, 0.01], ["W", -3.14, 12.83, 7.81], ["W", -1.64, 14.46, 3.9], ["W", -0.01, 16.07, 0.02], ["W", -0.06, 12.85, 7.83], ["W", 1.57, 14.5, 3.91], ["W", 3.22, 16.05, -0.02], ["W", -3.2, 19.27, -0.01], ["W", -3.19, 16.08, 7.81], ["W", -1.63, 17.71, 3.91], ["W", 0.0, 19.26, 0.04]]}, "notes_on_the_results": {"doubts": ["The perfect crystal has few or slow carriers, which so few k-points sample poorly, so with few or weak defects the value may be off severalfold."]}, "run_times": ["relaxations with the learned potential PET-MAD, and not DFT, 4 runs (189 atoms): 31 to 39 s each on 4 vCPUs (AMD EPYC).", "PBEsol relaxation, in VASP, 7 runs (189 atoms): 219 to 2,117 s each on 32 vCPUs (AMD EPYC, Intel Xeon).", "r²SCAN single point with optical matrix elements, in VASP, 6 runs (189 atoms): 702 to 1,772 s each on 32 vCPUs (AMD EPYC, Intel Xeon).", "PBEsol single point with optical matrix elements, in VASP, 6 runs (189 atoms): 388 to 744 s each on 32 vCPUs (AMD EPYC, Intel Xeon).", "LDA single point with optical matrix elements, in VASP, 6 runs (189 atoms): 645 to 872 s each on 32 vCPUs (AMD EPYC, Intel Xeon)."]}